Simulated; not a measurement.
{"formula": "ScSnMoO6", "space_group": "P4_2nm", "property": "infrared spectrum", "method": {"name": "PBEsol+U (U = 4.38 eV on Mo), from the harmonic vibrations at Γ and the Born charges", "program": "dft", "known_error": "In our tests of r²SCAN on 200 measured infrared and Raman lines of 41 crystals, half of the frequencies were within 1.6% and nine in ten within 7%, soft ones worst, but no intensity was compared with a measurement; none of those tests was in PBEsol+U."}, "notes": ["By symmetry, the optical modes are 3B1 + 9B2, seen in Raman spectra alone; 8A1 + 14E, seen in both Raman and infrared spectra; and 3A2, seen in neither.", "The lines are at their harmonic, transverse frequencies. Stability away from Γ wasn't calculated. Only some are described one by one, mostly the strongest. Intensities are areas, averaged over directions and for a mole of the formula as it's written. A relative one has the largest as 100, and is null where symmetry forbids the line. Brackets give the direction of the field that is absorbed. Only the main shares of the kinetic energy are given. A line with no motion named may still stretch bonds.", "The values leave out spin–orbit coupling.", "The remaining notes are on the crystal's structure and ground state.", "The gap in r²SCAN+U may be too narrow, but a U on Mo or W can also open a gap in a crystal that is really a metal.", "r²SCAN+U can choose the wrong magnetic order, or give one to a crystal that really has none.", "A U can give moments to a compound with one d electron that really has none, as it does the metal SrVO₃, and VO₂, whose ions really pair."], "caution": "Some of these results are doubtful; see the notes after them.", "values": {"infrared_active_lines": 22, "strongest_line_cm-1": 364, "its_intensity_km_per_mol": 2636, "total_intensity_km_per_mol": 13070, "highest_polar_longitudinal_frequency_cm-1": 758, "lines": [{"frequency_cm-1": 100, "symmetry": "E (⊥ c)", "relative_intensity": 6, "raman_active": true, "kinetic_energy": "Sn 67%, Mo 24%"}, {"frequency_cm-1": 175, "symmetry": "E (⊥ c)", "relative_intensity": 77, "raman_active": true, "kinetic_energy": "O 74%"}, {"frequency_cm-1": 271, "symmetry": "E (⊥ c)", "relative_intensity": 36, "raman_active": true, "kinetic_energy": "O 79%, Mo 15%"}, {"frequency_cm-1": 316, "symmetry": "A1 (∥ c)", "relative_intensity": 43, "raman_active": true, "kinetic_energy": "Sc 55%, O 19%, Mo 17%"}, {"frequency_cm-1": 364, "symmetry": "A1 (∥ c)", "relative_intensity": 100, "raman_active": true, "kinetic_energy": "O 56%, Mo 39%", "motion": "stretches Mo–O"}, {"frequency_cm-1": 479, "symmetry": "A1 (∥ c)", "relative_intensity": 15, "raman_active": true, "kinetic_energy": "O 98%"}, {"frequency_cm-1": 491, "symmetry": "E (⊥ c)", "relative_intensity": 91, "raman_active": true, "kinetic_energy": "O 95%", "motion": "stretches Sn–O and Mo–O"}, {"frequency_cm-1": 544, "symmetry": "E (⊥ c)", "relative_intensity": 50, "raman_active": true, "kinetic_energy": "O 91%", "motion": "stretches Mo–O"}, {"frequency_cm-1": 594, "symmetry": "E (⊥ c)", "relative_intensity": 22, "raman_active": true, "kinetic_energy": "O 95%", "motion": "stretches Sn–O"}, {"frequency_cm-1": 775, "symmetry": "B2", "relative_intensity": null, "raman_active": true, "kinetic_energy": "O 100%", "motion": "stretches Mo–O and Sn–O"}], "all_absorbing_lines_cm-1": [100, 128, 175, 230, 270, 270, 271, 288, 316, 330, 364, 415, 444, 449, 479, 491, 542, 544, 575, 594, 669, 748], "their_relative_intensities": [6, 11, 77, 6, 4, 1, 36, 1, 43, 11, 100, 6, 0, 13, 15, 91, 0, 50, 2, 22, 2, 0]}, "structure": {"cell": {"a": 4.71, "c": 9.556}, "sites": [["Sc", "2a", 0, 0, 0], ["Sn", "2a", 0, 0, 0.3368], ["Mo", "2a", 0, 0, 0.6691], ["O", "4c", 0.1894, 0.1894, 0.5093], ["O", "4c", 0.1943, 0.1943, 0.8312], ["O", "4c", 0.2106, 0.2106, 0.1744]], "relaxed_in": "r²SCAN+U (U = 2.7 eV on Mo)", "starting_structure": "a calculated one from the Alexandria database"}, "ground_state": {"method": "r²SCAN+U", "program": "dft", "energy_above_hull_meV_per_atom": 28, "magnetic_order": "antiferromagnetic"}, "notes_on_the_results": {"notes": ["Perturbation theory here doesn't take r²SCAN+U with spin, so the crystal was relaxed again in PBEsol+U, with a U of 4.38 eV on Mo. These results are for that crystal, and the structure that is given is the one from which it began. The new cell is 0.3% smaller, and its gap on the k-mesh is 2.05 eV.", "The second strongest line, at 491 cm⁻¹, is 91% as strong as the strongest, so a small error could make them change places.", "The Born charges, as means over directions and each element's atoms, are 4.48 for Sc, 4.75 for Sn, 6.78 for Mo and −2.67 for O."]}, "run_times": {"this_property": ["PBEsol+U single point, 5 runs (18 atoms, spin-polarised): from 11 s (32 k-points, light settings) to 1.8 min (192 k-points) on 4 vCPUs, summing to 4.1 min.", "PBEsol+U search for the lowest filling of the orbitals, 2 runs (18 atoms, 18 k-points, spin-polarised, light settings): 11 to 74 s each on 4 vCPUs (Intel Xeon).", "PBEsol+U relaxation (18 atoms, 75 k-points, spin-polarised, 5 steps): 63 s on 16 vCPUs (AMD EPYC).", "PBEsol+U single point with band energies, 2 runs (18 atoms, 192 k-points, spin-polarised): 52 s (bands at 30 k-points) and 60 s (bands at 87 k-points) on 16 vCPUs (AMD EPYC).", "PBEsol+U DFPT Γ-point phonons, permittivity and Born charges with their ground state (18 atoms, 64 k-points, 64-point k-mesh for the field's response in a reduced basis, spin-polarised): 21 min on 16 vCPUs (AMD EPYC).", "Together these used 6.8 vCPU-hours."]}}